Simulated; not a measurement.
{"formula": "Ni2PdAl3", "space_group": "P4/mmm", "property": "relaxed structure and formation energy", "method": {"name": "r²SCAN", "program": "dft", "known_error": "On alloys and other crystals with few anions or none in our tests, it missed measured formation enthalpies by 0.05 eV per atom and volumes by 1.5% on average. Its competing phases and elements may have used any of our builds. Put on one zero, their energies agreed within 0.13 meV per atom in nine of ten, but about one magnetic run in fifty ended in another state."}, "notes": ["A learned potential took the relaxation's first steps, and DFT finished it. No distortion of lower symmetry was looked for, except any that an order of spins or orbitals brings, so the crystal may be unstable against one.", "The hull is built from a list of measured and predicted phases of these elements, in the same method. Most of those were relaxed by a learned potential and then loosely by DFT, which in a few left the potential's cell as it was.", "In our tests the cohesive energies of 22 transition metals missed by 0.4 eV per atom on average, and a compound carries its elements' errors in proportion.", "The states at the Fermi level are averaged over about 0.1 eV.", "A label such as Al1 counts that element's sites, in the structure's order.", "The formation energy is relative to ferromagnetic fcc Ni, fcc Pd (ferromagnetic in r²SCAN, unlike the real metal; the moments lower that metal by about 10 meV per Pd atom) and fcc Al.", "Our list of phases has no other structure of this formula, so none was compared."], "structure": {"cell": {"a": 2.911, "c": 8.904}, "sites": [["Ni", "2g", 0, 0, 0.3415], ["Pd", "1a", 0, 0, 0], ["Al", "1d", 0.5, 0.5, 0.5], ["Al", "2h", 0.5, 0.5, 0.1845]], "relaxed_in": "r²SCAN", "before_relaxation": {"source": "a calculated one from the Alexandria database", "space_group": "P4/mmm", "cell": {"a": 2.972, "c": 8.788}, "sites": [["Ni", "2g", 0, 0, 0.3401], ["Pd", "1a", 0, 0, 0], ["Al", "1d", 0.5, 0.5, 0.5], ["Al", "2h", 0.5, 0.5, 0.184]]}}, "values": {"formation_energy_eV_per_atom": -0.738, "energy_above_hull_meV_per_atom": 22, "cohesive_energy_eV_per_atom": 4.77, "band_gap_eV": 0.0, "states_at_fermi_level_per_eV_per_atom": 0.35, "unenhanced_sommerfeld_coefficient_mJ_per_K2_per_mol_of_atoms": 0.84, "density_g_per_cm3": 6.71, "volume_Å3_per_atom": 12.57, "magnetic_order": "none", "dimensions_of_bonding": 3, "is_polar": false, "nearest_neighbours_Å": {"Ni–Al": 2.49, "Pd–Al": 2.63}, "neighbours": {"Ni": "8 Al (4 at 2.49 and 4 at 2.50 Å) and 5 Ni (1 at 2.82 and 4 at 2.91 Å)", "Pd": "8 Al at 2.63 Å and 4 Pd at 2.91 Å", "Al1": "8 Ni at 2.50 Å and 6 Al (2 at 2.81 and 4 at 2.91 Å)", "Al2": "4 Ni at 2.49 Å, 4 Pd at 2.63 Å and 5 Al (1 at 2.81 and 4 at 2.91 Å)"}, "shortest_distances_of_other_pairs_Å": {"Ni–Pd": 3.04}, "lowest_mixture_of_other_formulas": [{"formula": "NiAl", "space_group": "Pm-3m", "share_of_atoms": 0.667, "formation_energy_eV_per_atom": -0.676, "structure_is_from": "the Materials Project"}, {"formula": "PdAl", "space_group": "P2_13", "share_of_atoms": 0.333, "formation_energy_eV_per_atom": -0.926, "structure_is_from": "the Materials Project"}], "energy_above_that_mixture_meV_per_atom": 22}, "notes_on_the_results": {"notes": ["The relaxed crystal is itself among the listed phases, one from Alexandria.", "No lower state came from starting with parallel or opposed spins."]}, "run_times": {"relaxation_and_ground_state": ["The learned potential PET-OMat, first guess at the structure, which DFT may not use (6 atoms): 7 s on 4 vCPUs (Intel Xeon).", "r²SCAN single point, 12 runs: from 5 s (6 atoms, 432 k-points, light settings) to 19 s (12 atoms, 200 k-points, spin-polarised, light settings) on 4 vCPUs (AMD EPYC), summing to 2.1 min.", "r²SCAN relaxation (6 atoms, 486 k-points, 5 steps): 9 s on 4 vCPUs (AMD EPYC).", "r²SCAN relaxation (6 atoms, 1,152 k-points, 6 steps): 8 s on 16 vCPUs (AMD EPYC).", "r²SCAN single point with band energies (6 atoms, 588 k-points, bands at 256 k-points): 9 s on 4 vCPUs (AMD EPYC).", "Together these used 12 vCPU-minutes."]}}